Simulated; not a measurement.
{"formula": "AgTeCl5", "space_group": "Cc", "property": "relaxed structure and formation energy", "method": {"name": "r²SCAN+rVV10", "program": "dft"}, "notes": ["The values with spin–orbit coupling rest on a further run, with no atom moved. All the others leave it out.", "The hull is built from a list of measured and predicted phases of these elements, in the same method. Most of those were relaxed by a learned potential and then loosely by DFT, which in a few left the potential's cell as it was.", "In our tests the cohesive energies of 22 transition metals missed by 0.4 eV per atom on average, and a compound carries its elements' errors in proportion.", "A label such as Cl1 counts that element's sites, in the structure's order.", "The formation energy is relative to fcc Ag, trigonal Te and Cl₂ molecules.", "Our list of phases has no other structure of this formula, so none was compared.", "r²SCAN+rVV10 puts Cu's and Ag's filled d levels too high, so such a compound's gap is typically 1 to 2 eV too narrow, and can close.", "With spin–orbit coupling a gap in r²SCAN+rVV10 is usually too narrow, so it needn't be nearer the real one than the gap without."], "values": {"formation_energy_eV_per_atom": -0.712, "energy_above_hull_meV_per_atom": 54, "cohesive_energy_eV_per_atom": 2.46, "band_gap_eV": 2.42, "gap_is_direct": false, "least_direct_gap_eV": 2.43, "density_g_per_cm3": 3.47, "volume_Å3_per_atom": 28.25, "magnetic_order": "none", "formation_energy_with_spin_orbit_eV_per_atom": -0.704, "band_gap_with_spin_orbit_eV": 2.3, "least_direct_gap_with_spin_orbit_eV": 2.33, "dimensions_of_bonding": 3, "is_polar": true, "nearest_neighbours_Å": {"Te–Cl": 2.33, "Ag–Cl": 2.49}, "neighbours": {"Ag": "5 Cl (4 at 2.49 to 2.74 and 1 at 3.34 Å) [1 more Cl at 3.53 Å]", "Te": "5 Cl at 2.33 to 2.58 Å [TeCl₅ square pyramid]", "Cl1, Cl3 and Cl5": "1 Te at 2.48 to 2.53 Å and 1 Ag at 2.52 to 2.74 Å (Te–Cl–Ag 107 to 115°)", "Cl2": "2 Ag at 2.49 and 3.34 Å and 1 Te at 2.58 Å", "Cl4": "1 Te at 2.33 Å"}, "lowest_mixture_of_other_formulas": [{"formula": "TeCl4", "space_group": "C2/c", "share_of_atoms": 0.714, "formation_energy_eV_per_atom": -0.803, "structure_is_from": "the Materials Project"}, {"formula": "AgCl", "space_group": "Fm-3m", "share_of_atoms": 0.286, "formation_energy_eV_per_atom": -0.673, "structure_is_from": "the Materials Project"}], "energy_above_that_mixture_meV_per_atom": 54}, "structure": {"cell": {"a": 10.849, "b": 8.794, "c": 8.816, "beta": 109.89}, "sites": [["Ag", "4a", 0, 0.0926, 0], ["Te", "4a", 0.2343, 0.254, 0.7429], ["Cl", "4a", 0.071, 0.3394, 0.8725], ["Cl", "4a", 0.167, 0.0239, 0.265], ["Cl", "4a", 0.3072, 0.4745, 0.2543], ["Cl", "4a", 0.3826, 0.2185, 1.0026], ["Cl", "4a", 0.411, 0.1741, 0.6416]], "relaxed_in": "r²SCAN+rVV10", "before_relaxation": {"source": "a calculated one from the Alexandria database", "space_group": "Cc", "cell": {"a": 11.438, "b": 9.361, "c": 9.341, "beta": 110.78}, "sites": [["Ag", "4a", 0, 0.1045, 0], ["Te", "4a", 0.2442, 0.2536, 0.7496], ["Cl", "4a", 0.0788, 0.316, 0.8657], ["Cl", "4a", 0.1768, 0.0103, 0.2319], ["Cl", "4a", 0.3123, 0.4853, 0.2753], ["Cl", "4a", 0.3849, 0.2067, 0.996], ["Cl", "4a", 0.4097, 0.1922, 0.6403]]}}, "notes_on_the_results": {"notes": ["DFT reaches this structure both by itself and after a learned potential has taken the relaxation's first steps. No distortion of lower symmetry was looked for, except any that an order of spins or orbitals brings, so the crystal may be unstable against one.", "Through its 5 Cl, Ag shares an edge with 1 Te, and corners with 2 Ag (Ag–Cl–Ag 106°) and 3 Te. Through its 5 Cl, Te shares an edge with 1 Ag, and corners with 3 Ag.", "No moments survive from a start with parallel spins.", "The band gap is indirect, from a point near k = (0.45, 0, −0.48) to the zone-boundary point k = (0.5, 0.5, −0.5). The least direct gap lies at a point near k = (0.49, 0, −0.49). Here k is in the reciprocal axes of the conventional cell."], "on_the_method": {"known_error": "On compounds with a large volume per atom in our tests, it missed measured formation enthalpies by 0.06 eV per atom and volumes by 1.7% on average. Its competing phases and elements may have used any of our builds. Put on one zero, their energies agreed within 0.13 meV per atom in nine of ten, but about one magnetic run in fifty ended in another state."}}, "run_times": {"relaxation_and_ground_state": ["The learned potential PET-MAD, first guess at the structure, which DFT may not use (14 atoms): 15 s on 4 vCPUs (AMD EPYC).", "r²SCAN+rVV10 single point, 2 runs (14 atoms): 18 s (30 k-points, spin-polarised) and 29 s (147 k-points) on 16 vCPUs (Intel Xeon).", "r²SCAN+rVV10 single point, 2 runs (14 atoms, 18 k-points): 14 s and 36 s (spin-polarised) on 4 vCPUs (Intel Xeon).", "r²SCAN+rVV10 relaxation, 3 runs (14 atoms): from 8 s (18 k-points, 2 steps) to 22 s (30 k-points, 11 steps) on 16 vCPUs (Intel Xeon), summing to 44 s.", "r²SCAN+rVV10 single point with band energies, 2 runs (14 atoms, 30 k-points): 19 s (bands at 52 k-points) and 32 s (bands at 74 k-points) on 16 vCPUs (Intel Xeon).", "r²SCAN+rVV10+SOC single point with band energies, 2 runs (14 atoms, 18 k-points): 11 s (bands at 13 k-points) and 30 s (with a search for the band edges over many further k-points) on 16 vCPUs.", "Together these used 53 vCPU-minutes."]}}